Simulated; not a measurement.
{"formula": "KH", "space_group": "Fm-3m", "property": "point defect", "of": {"defect": "H vacancy"}, "method": {"name": "r²SCAN supercell at one k-point, searched from several starting structures in PBEsol, corrected for its size, and set against HSE06's band edges", "program": "VASP 6.6.1, with our DFT code for the band edges and the permittivity, and pydefect 0.10.1 for the correction", "known_error": "Seven anion vacancies' levels were 0.6 eV from measured ones on average; formation energies were 0.5 eV off for Schottky and Frenkel pairs, nearly all in halides, and a like calculation of neutral oxygen vacancies was 0.8 eV off."}, "notes": ["Charges from +1 to −1 were calculated, in a supercell of 54 atoms whose images lie 12.0 Å apart. There, at one mean-value k-point, away from Γ, VASP relaxed six defect structures with PBEsol, and then, with r²SCAN, the best at each charge that the defect held. A relaxation stops, often at its first step in the second functional, once it is predicted to gain under 4 meV more in the first or 8 meV in the second, and that gain is counted. One that runs out of steps may have up to 50 meV left. The size correction (after Kumagai and Oba) uses a static permittivity of 7.1.", "The remaining notes are on the crystal's structure and ground state.", "The gap in r²SCAN is typically 20 to 30% too narrow, by our tests."], "caution": "Some of these results are doubtful; see the notes after them.", "structure": {"cell": {"a": 5.658}, "sites": [["K", "4a", 0, 0, 0], ["H", "4b", 0.5, 0.5, 0.5]], "relaxed_in": "r²SCAN", "starting_structure": "a measured one from the Crystallography Open Database"}, "values": {"host_band_gap_eV": 4.5, "stable_charges": [1, 0, -1], "transition_levels": [{"charges": "+1/0", "above_valence_band_eV": 2.79, "below_conduction_band_eV": 1.7}, {"charges": "0/-1", "above_valence_band_eV": 4.38, "below_conduction_band_eV": 0.12}], "formation_energy_with_fermi_level_at_valence_band_top_eV": {"+1": -2.25, "0": 0.54, "-1": 4.92}, "formation_energy_with_fermi_level_in_mid_gap_eV": 0.0, "growth_for_these_energies": {"chemical_potentials_from_elements_at_0_K_eV": {"H": -0.58}, "in_equilibrium_with": ["elemental K"]}, "unpaired_electrons": {"+1": 0, "0": 1, "-1": 0}, "capture_of_a_carrier": {"charge_before": 0, "captures": "hole", "zero_phonon_line_eV": 2.79, "relaxation_energy_eV": 0.74, "mean_phonon_energy_meV": 77, "huang_rhys_factor": 9.6, "classical_barrier_to_nonradiative_capture_eV": 1.41, "emission_peak_if_radiative_eV": 2.05, "emission_width_at_300_K_eV": 0.59}}, "ground_state": {"method": "r²SCAN", "program": "our DFT code", "energy_above_hull_meV_per_atom": 0, "magnetic_order": "none"}, "repeats": [{"of": "the study of a defect", "report": ["With r²SCAN, our DFT code recomputed the charge states that are stable or nearly so, on VASP's structures, with its own PAW files and elemental energies. The conditions of growth, the permittivity and HSE06's shift of the band edges weren't recomputed. Our DFT code's orbitals weren't examined, so VASP's runs decide which states count, and which of them move with a band edge. VASP's values are in brackets. Counting from the valence-band top, it has (+1/0) at 2.82 eV (2.79 eV); (0/−1) at 4.38 eV (4.38 eV). The defect's formation energy in mid-gap is −0.05 eV (0.00 eV), and its emission peaks at 2.07 eV (2.05 eV). The band is 0.60 eV wide (0.59 eV) at 300 K, but that keeps the phonons' energy from VASP's forces. The light is that of the transition that was picked from VASP's levels, and its relaxation is 0.76 eV (0.74 eV)."], "run_times": {"this_calculation": ["Our DFT code, r²SCAN single point, 5 runs (1 k-point): from 6 s (54 atoms) to 30 s (53 atoms, spin-polarised) on 4 vCPUs, summing to 84 s.", "pydefect, finite-size charge corrections, 3 runs: 2 s each on 4 vCPUs (Intel Xeon), summing to 6 s.", "Our DFT code, r²SCAN single point with band energies (2 atoms, 7×7×7 k-mesh, bands at 26 k-points): 3 s on 4 vCPUs (Intel Xeon).", "Together these used 6.2 vCPU-minutes."]}}], "notes_on_the_results": {"notes": ["Aligned by the mean electrostatic potential, HSE06's valence-band top lies 0.46 eV below r²SCAN's, and its conduction-band bottom 0.17 eV above r²SCAN's, whose gap is 3.87 eV with the supercell's settings. Unless it is said below, a deep level stays put while those edges move, so its depth changes by that edge's shift.", "At a charge of +1, its 6 nearest K (at first 2.83 Å away) move about 0.2 Å outwards. At a charge of 0, with one unpaired electron and 87% of the atoms' spin on six K, its 6 nearest K (at first 2.83 Å away) move about 0.1 Å outwards. At a charge of −1, its 6 nearest K (at first 2.83 Å away) move about 0.05 Å outwards.", "By these energies the crystal can't form from H₂ at 1000 K and 1 bar (−0.71 eV for H), so the growth that needs the least of that gas is taken, whether or not it is the best.", "At a charge of 0 the defect can capture a hole from the valence-band top, which frees 2.79 eV. The atoms then move, by 1.9 amu^½ Å in mass-weighted distance, and give 0.74 eV to phonons, so the emission peaks at 2.05 eV. Of that relaxation, 0.46 eV is the correction for the cell's size, mostly for the ions' polarisation beyond it. The motion and its forces are only those within the cell. By the forces that set off that motion, the phonons' mean energy is 77 meV, and so the Huang–Rhys factor is 9.6. That makes the band 0.56 eV wide at half its height in the cold, and 0.59 eV at 300 K. The two states' parabolas cross 1.4 eV up, which is the classical barrier to capture without light. Any error in HSE06's gap passes into these energies. Stiff modes rule the phonons' mean energy, so the Huang–Rhys factor is a lower bound. The hole is taken from its band's edge, though by this method it first traps itself in this crystal, by 0.85 eV, which would lower the zero-phonon line by as much. In our tests in GaN, this method's emission peaks were 0.15 to 0.9 eV too low.", "With the Fermi level less than 2.25 eV above the valence-band top its energy is below zero, so it would form until it had pushed the Fermi level back.", "The level (0/−1) lies inside r²SCAN's own conduction band, and would leave the gap if it moved with that edge to HSE06's. HSE06 often makes so wide a gap too narrow, by a few tenths of an eV or, in the widest, by over 2 eV, so levels may lie further from one edge or both than is given, and one just inside the true gap may be missed. The edges' error also passes into the formation energies of charged states, and of those with a shallow or localised carrier.", "The remaining notes are on the crystal's structure and ground state.", "Learned potentials relaxed some other structures of this formula and put them higher, and DFT didn't calculate them, so one may still be lower."]}, "run_times": {"this_property": ["Our DFT code, r²SCAN single point, 2 runs (2 atoms): 2 s (9×9×9 k-mesh) and 4 s (6×6×6 k-mesh) on 4 vCPUs.", "Our DFT code, HSE06 single point with band energies (2 atoms, 5×5×5 k-mesh, bands at 1 k-point): 2 s on 16 vCPUs (Intel Xeon).", "Our DFT code, r²SCAN single point with band energies (2 atoms, 7×7×7 k-mesh, bands at 4 k-points): 6 s on 4 vCPUs (Intel Xeon).", "Our DFT code, r²SCAN DFPT Γ-point phonons, permittivity and Born charges with their ground state (2 atoms, 6×6×6 k-mesh, further k-points of its own for the field's response): 10 s on 4 vCPUs (Intel Xeon).", "pydefect, finite-size charge corrections, 7 runs: 2 to 3 s each on 4 vCPUs (AMD EPYC), summing to 17 s.", "Its runs, timed or not, include those on the perfect crystal, and any on an element, but not those behind its hull of competing phases."]}}